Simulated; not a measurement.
{"formula": "ScIn3S6", "space_group": "R3", "property": "infrared spectrum", "method": {"name": "r²SCAN, from the harmonic vibrations at Γ and the Born charges", "program": "dft", "known_error": "In our tests of r²SCAN on 200 measured infrared and Raman lines of 41 crystals, half of the frequencies were within 1.6% and nine in ten within 7%, soft ones worst, but no intensity was compared with a measurement."}, "notes": ["By symmetry, the optical modes are 9A + 9E, seen in both Raman and infrared spectra.", "Only a few kinds of bond are examined in naming a mode's motion, so it may also stretch others.", "The lines are at their harmonic, transverse frequencies. Stability away from Γ wasn't calculated. Intensities are areas, averaged over directions and for a mole of the formula as it's written. A relative one has the largest as 100. Brackets give the direction of the field that is absorbed. Only the main shares of the kinetic energy are given.", "The remaining notes are on the crystal's structure and ground state.", "The gap in r²SCAN is typically 20 to 30% too narrow, by our tests."], "structure": {"cell": {"a": 6.57, "c": 17.694}, "sites": [["Sc", "3a", 0, 0, 0], ["In", "3a", 0, 0, 0.2049], ["In", "3a", 0, 0, 0.4971], ["In", "3a", 0, 0, 0.7025], ["S", "9b", 0.0022, 0.701, 0.0978], ["S", "9b", 0.0077, 0.3085, 0.5984]], "relaxed_in": "r²SCAN", "starting_structure": "a calculated one from the Alexandria database"}, "values": {"infrared_active_lines": 18, "strongest_line_cm-1": 257, "its_intensity_km_per_mol": 2901, "total_intensity_km_per_mol": 6482, "highest_polar_longitudinal_frequency_cm-1": 360, "lines": [{"frequency_cm-1": 72, "symmetry": "A (∥ c)", "relative_intensity": 0, "raman_active": true, "kinetic_energy": "In 88%"}, {"frequency_cm-1": 90, "symmetry": "E (⊥ c)", "relative_intensity": 0, "raman_active": true, "kinetic_energy": "In 88%"}, {"frequency_cm-1": 94, "symmetry": "A (∥ c)", "relative_intensity": 0, "raman_active": true, "kinetic_energy": "In 70%, Sc 19%"}, {"frequency_cm-1": 115, "symmetry": "E (⊥ c)", "relative_intensity": 3, "raman_active": true, "kinetic_energy": "In 77%"}, {"frequency_cm-1": 145, "symmetry": "A (∥ c)", "relative_intensity": 36, "raman_active": true, "kinetic_energy": "S 65%, In 33%"}, {"frequency_cm-1": 146, "symmetry": "E (⊥ c)", "relative_intensity": 6, "raman_active": true, "kinetic_energy": "S 95%"}, {"frequency_cm-1": 162, "symmetry": "E (⊥ c)", "relative_intensity": 20, "raman_active": true, "kinetic_energy": "S 67%, In 26%"}, {"frequency_cm-1": 200, "symmetry": "E (⊥ c)", "relative_intensity": 3, "raman_active": true, "kinetic_energy": "S 52%, Sc 30%, In 18%"}, {"frequency_cm-1": 201, "symmetry": "A (∥ c)", "relative_intensity": 0, "raman_active": true, "kinetic_energy": "S 41%, In 35%, Sc 24%"}, {"frequency_cm-1": 224, "symmetry": "E (⊥ c)", "relative_intensity": 9, "raman_active": true, "kinetic_energy": "S 84%", "motion": "stretches In–S"}, {"frequency_cm-1": 229, "symmetry": "A (∥ c)", "relative_intensity": 0, "raman_active": true, "kinetic_energy": "S 73%, Sc 17%"}, {"frequency_cm-1": 257, "symmetry": "E (⊥ c)", "relative_intensity": 100, "raman_active": true, "kinetic_energy": "S 68%, Sc 25%", "motion": "stretches In–S and Sc–S"}, {"frequency_cm-1": 262, "symmetry": "A (∥ c)", "relative_intensity": 32, "raman_active": true, "kinetic_energy": "S 88%", "motion": "stretches In–S"}, {"frequency_cm-1": 278, "symmetry": "E (⊥ c)", "relative_intensity": 3, "raman_active": true, "kinetic_energy": "S 92%", "motion": "stretches In–S"}, {"frequency_cm-1": 289, "symmetry": "A (∥ c)", "relative_intensity": 3, "raman_active": true, "kinetic_energy": "S 90%", "motion": "stretches In–S"}, {"frequency_cm-1": 307, "symmetry": "A (∥ c)", "relative_intensity": 3, "raman_active": true, "kinetic_energy": "S 89%", "motion": "stretches In–S and Sc–S"}, {"frequency_cm-1": 337, "symmetry": "A (∥ c)", "relative_intensity": 0, "raman_active": true, "kinetic_energy": "S 100%", "motion": "stretches In–S"}, {"frequency_cm-1": 337, "symmetry": "E (⊥ c)", "relative_intensity": 5, "raman_active": true, "kinetic_energy": "S 91%", "motion": "stretches In–S"}]}, "ground_state": {"method": "r²SCAN", "program": "dft", "energy_above_hull_meV_per_atom": 38, "magnetic_order": "none"}, "notes_on_the_results": {"notes": ["The Born charges, as means over directions and each element's atoms, are 4.26 for Sc, 3.88 for In and −2.65 for S. A line's dipole needn't follow from the mean Born charges, since their principal values run from −3.70 to −1.65 for S."]}, "run_times": {"this_property": ["r²SCAN DFPT Γ-point phonons, permittivity and Born charges with their ground state (10 atoms, 4×4×4 k-mesh, further k-points of its own for the field's response): 3.1 min on 4 vCPUs (Intel Xeon Platinum 8488C)."]}}